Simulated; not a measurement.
{"material": "amorphous Zr₉₄Al₆ oxide", "nominal_atomic_percent": {"Al": 2.02, "O": 66.33, "Zr": 31.65}, "how_its_cells_were_made": "The learned potential PET-MAD-S 1.6 cooled 6 melts of about 101 atoms (starting temperature 3600 to 3900 K) at 79 to 250 K/ps, with its pressure corrected to DFT's, to 45% of their starting temperature, and then to 300 K in a few ps. VASP, in r²SCAN+rVV10 without spin, then relaxed each glass's atoms and volume at 0 K. Springs kept the hot anions from pairing. So fast a quench leaves more disorder than a real glass has, and the composition may really crystallise or unmix.", "cell": "Number 1 of 6. One cell's values scatter about the glass's.", "atoms_in_the_cell": {"Al": 2, "O": 67, "Zr": 32}, "structure": {"method": "A learned potential's quench, last relaxed in r²SCAN+rVV10 by our DFT code.", "cubic_cell_side_angstrom": 10.698, "positions_angstrom": {"Al": [[6.67, 4.19, 4.74], [3.94, 1.91, 10.44]], "O": [[3.33, 8.82, 7.26], [0.35, 6.57, 8.81], [7.39, 4.36, 10.3], [3.82, 4.92, 6.19], [2.01, 0.47, 6.64], [2.07, 1.17, 3.67], [8.17, 0.47, 6.3], [4.96, 4.62, 8.61], [5.84, 9.78, 8.17], [1.18, 8.34, 4.07], [5.29, 2.83, 0.31], [9.26, 6.22, 6.42], [0.39, 3.34, 1.83], [0.5, 5.78, 3.78], [6.58, 2.79, 7.81], [3.33, 7.34, 5.07], [5.51, 5.72, 0.9], [2.62, 2.44, 0.76], [2.93, 7.88, 10.4], [5.88, 4.71, 3.19], [2.03, 10.23, 9.07], [8.25, 6.66, 9.14], [10.58, 2.34, 7.04], [7.9, 8.64, 7.09], [5.16, 9.68, 2.28], [4.48, 2.39, 2.82], [5.41, 3.03, 5.32], [3.46, 1.95, 8.67], [0.47, 1.48, 10.3], [5.75, 6.9, 8.41], [6.49, 5.47, 6.12], [9.3, 8.26, 4.84], [0.11, 10.36, 5.12], [7.11, 0.76, 1.51], [10.14, 0.11, 8.16], [8.14, 5.52, 4.01], [1.43, 3.58, 8.75], [8.47, 1.6, 9.59], [1.01, 6.03, 0.74], [5.57, 8.36, 10.67], [8.05, 3.03, 4.59], [7.95, 9.78, 10.33], [10.53, 7.91, 1.95], [3.05, 6.56, 8.3], [2.78, 2.7, 5.6], [6.61, 7.59, 3.22], [6.24, 0.56, 4.42], [7.96, 7.55, 0.89], [10.58, 8.65, 10.0], [0.68, 8.41, 6.83], [8.25, 9.87, 3.12], [0.44, 3.56, 4.64], [2.18, 10.34, 1.49], [3.21, 4.88, 0.17], [8.15, 3.0, 2.05], [4.4, 0.22, 10.3], [3.88, 9.98, 4.62], [1.2, 5.47, 6.41], [3.42, 7.76, 2.29], [10.15, 4.63, 10.0], [4.8, 0.86, 6.64], [2.88, 5.04, 3.0], [8.74, 4.06, 7.72], [10.25, 10.67, 1.51], [10.01, 1.51, 3.54], [5.84, 8.21, 5.64], [9.17, 5.42, 1.69]], "Zr": [[6.34, 10.2, 6.21], [7.05, 5.0, 8.49], [0.79, 1.67, 5.16], [9.64, 4.0, 3.2], [3.72, 9.39, 0.83], [10.21, 9.42, 3.18], [4.31, 6.32, 10.01], [4.38, 4.16, 1.85], [7.65, 7.02, 5.36], [7.29, 2.5, 0.3], [7.24, 5.95, 2.05], [1.25, 4.08, 0.11], [4.6, 3.19, 7.18], [7.02, 9.35, 1.52], [10.62, 4.8, 7.98], [1.12, 1.34, 1.82], [2.19, 9.39, 5.58], [7.04, 8.32, 9.2], [2.26, 4.57, 4.9], [1.24, 1.51, 8.43], [9.85, 10.51, 10.23], [4.23, 1.45, 4.45], [1.59, 6.87, 2.44], [8.49, 2.07, 7.64], [4.71, 8.28, 3.76], [1.65, 8.12, 8.8], [7.89, 1.3, 3.37], [9.61, 9.63, 6.64], [3.94, 10.57, 8.25], [0.12, 6.88, 5.44], [9.81, 6.66, 0.03], [4.34, 6.74, 6.8]]}}, "density": {"method": "The volume that VASP's r²SCAN+rVV10 gave after the learned potential's quench.", "known_error": "It was 4% from the measured density (root mean square) in 45 oxide glasses and dense films.", "g_per_cm3": 5.49}, "thermal_conductivity": {"method": "Calculated by the harmonic theory of Allen and Feldman, in r²SCAN+rVV10 without spin, by our plane-wave PAW DFT code. That relaxed the cell's atoms again at its volume, to 0.003 eV/Å, and found its force constants by perturbation theory, at 500 eV and Γ. They were interpolated to 4×4×4 wavevectors, with the long-ranged forces of the Born charges. A mode's diffusivity sums its couplings to the others by the heat flux, and we gave that sum's delta function a Gaussian's standard deviation of 1.1 meV, which is four spacings of the lower half of the modes. The modes have Bose–Einstein statistics, and the structure is frozen at every temperature. Anharmonicity, the long free paths of sound waves, any electrons' heat and a film's interfaces are left out.", "known_error": "It usually reads low, and it failed its check on films. For about 55 bulk oxide glasses at room temperature, it gave a median 0.8 of the measured value, and 0.65 to 1.1 for eight in ten. About a quarter of those were measured as diffusivities, which we multiplied by our own heat capacities. For 19 oxide and nitride films the median was 0.8 too, but that range was 0.5 to 1.6, and it predicted the changes between one laboratory's films no better than assuming none. In–Zn and In–Ga–Zn oxides read 0.45 to 0.75, and no oxide of Hf or Zr could be checked. Other temperatures are nearly unchecked, and the cold values can be much lower still, as Si₃N₄'s was at 100 K.", "at_300_k_w_per_m_k": 1.08, "along_x_y_and_z_at_300_k_w_per_m_k": [1.05, 1.12, 1.06], "by_temperature_w_per_m_k": {"100 K": 0.508, "150 K": 0.731, "200 K": 0.89, "250 K": 1.0, "300 K": 1.08, "400 K": 1.17, "500 K": 1.22, "600 K": 1.26}}, "dielectric_response": {"method": "Perturbation theory in r²SCAN+rVV10 by our DFT code, on a shifted 2×2×2 mesh, with the ions' part from the harmonic modes at Γ. One soft mode can dominate that part in a cell.", "known_error": "These weren't themselves checked against measurements. In 356 oxide cells both constants were a median 2% above those of a method in VASP, whose static constant erred by about 25% against measured oxides. That one was 1.6 to 1.8 times too high for five of nine films with much La or Zr, and only 0.4 to 0.6 of the four highest measured constants, those of Nb₂O₅, SrTa₂O₆, LaLuO₃ and a bismuth borate.", "electronic_dielectric_constant": 4.73, "static_dielectric_constant": 24.4, "mean_born_charges_e": {"Al": 3.02, "O": -2.57, "Zr": 5.19}}, "notes_on_the_results": {"remarks": ["1 of the 6 melts showed Bragg peaks at first, and ended amorphous only when cooled again, faster."]}, "run_times": ["r²SCAN+rVV10 relaxation, perturbation theory with a field and Allen–Feldman sums in our DFT code (101 atoms): 609 s on 16 vCPUs (AMD EPYC)."]}